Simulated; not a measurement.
{"formula": "Ag2HgGeTe2S2", "space_group": "C2", "property": "point defect", "of": {"defect": "S vacancy"}, "method": {"name": "HSE06 supercell at one k-point, with the atoms held where r²SCAN+rVV10 left them after a search in PBEsol, and corrected for its size", "program": "VASP 6.6.1, with our DFT code for the band gap and the permittivities, and pydefect 0.10.1 for the correction", "known_error": "Seven anion vacancies' levels were 0.5 eV from measured ones on average."}, "notes": ["Charges from +2 to 0 were calculated, in a supercell of 48 atoms whose images lie 11.2 Å apart. There, at one mean-value k-point, away from Γ, VASP relaxed seven defect structures with PBEsol, and then, with r²SCAN+rVV10, the best at each charge that the defect held. A relaxation stops, often at its first step in the second functional, once it is predicted to gain under 4 meV more in the first or 8 meV in the second, and that gain is counted. One that runs out of steps may have up to 50 meV left. The size correction (after Kumagai and Oba) uses a static permittivity of 12.4 to 16.5 by axis, from our DFT code's perturbation theory with r²SCAN. That functional gives this crystal a direct gap of only 0.45 eV, so the permittivity is a rough one, from a coarse k-mesh that avoids the points of high symmetry.", "The remaining notes are on the crystal's structure and ground state.", "r²SCAN+rVV10 puts Cu's and Ag's filled d levels too high, so such a compound's gap is typically 0.6 to 1.1 eV too narrow, and can close.", "With spin–orbit coupling a gap in r²SCAN+rVV10 is usually too narrow, so it needn't be nearer the real one than the gap without."], "caution": "Some of these results are doubtful; see the notes after them.", "values": {"host_band_gap_eV": 0.86, "stable_charges": [0], "further_charges_may_be_stable": true, "transition_levels": []}, "structure": {"cell": {"a": 13.286, "b": 5.929, "c": 5.912, "beta": 114.69}, "sites": [["Ag", "4c", 0.245, 0, 0.3191], ["Hg", "2a", 0, 0.4226, 0], ["Ge", "2b", 0, 0.9197, 0.5], ["Te", "4c", 0.139, 0.1829, 0.8427], ["S", "4c", 0.1063, 0.7268, 0.3582]], "relaxed_in": "r²SCAN+rVV10", "starting_structure": "a calculated one from the Open Quantum Materials Database"}, "ground_state": {"method": "r²SCAN+rVV10", "program": "our DFT code", "energy_above_hull_meV_per_atom": 47, "magnetic_order": "none"}, "notes_on_the_results": {"notes": ["VASP then ran HSE06 on two of the defect's structures and on the perfect cell, with the atoms held. Those are the states that were stable in r²SCAN or might become so, and the hybrid hasn't tested any other charge. The valence-band top is the perfect cell's highest level, moved by r²SCAN's step from its k-point to the true top, and the gap of 0.9 eV is HSE06's by our DFT code. These values leave out spin–orbit coupling, which narrows the ground state's gap by 0.11 eV.", "The defect is neutral at every Fermi level, with no level found in the gap. No positive state was found to be stable in the gap (though the crossing (+1/0) lies only 0.05 eV inside the valence band). No negative state was found to be stable in the gap.", "Counting from the valence-band top, the study from r²SCAN+rVV10's energies, in the same gap, has no level in the gap.", "At a charge of 0, its nearest Ge (at first 2.24 Å away) moves about 0.5 Å inwards, its 2 nearest Ag (at first 2.49 to 2.53 Å away) move by 0.6 to 0.8 Å inwards, and its nearest Hg (at first 2.69 Å away) moves about 0.45 Å outwards.", "No run was made at a negative charge, since the search stops where PBEsol shows no level of the defect's own for more electrons, so such a state isn't ruled out."]}, "run_times": {"this_property": ["Our DFT code, r²SCAN single point, 2 runs (8 atoms): 6 s (48 k-points) and 11 s (200 k-points) on 4 vCPUs.", "Our DFT code, r²SCAN single point with band energies, 4 runs (8 atoms): from 11 s (120 k-points, bands at 10 k-points) to 35 s (120 k-points, bands at 179 k-points) on 4 vCPUs (Intel Xeon), summing to 83 s.", "Our DFT code, HSE06 single point with band energies (8 atoms, 75 k-points, bands at 3 k-points): 81 s on 16 vCPUs (AMD EPYC).", "Our DFT code, HSE06 single point (8 atoms, 75 k-points): 70 s on 16 vCPUs (AMD EPYC).", "Our DFT code, r²SCAN DFPT permittivity and Born charges with their ground state (8 atoms, 42 k-points): 4.3 min on 4 vCPUs (Intel Xeon 6975P-C).", "Our DFT code, r²SCAN DFPT Γ-point phonons with their ground state (8 atoms, 42 k-points): 33 min on 4 vCPUs (Intel Xeon 6975P-C).", "pydefect, finite-size charge corrections, 7 runs: 2 to 3 s each on 4 vCPUs (AMD EPYC), summing to 18 s.", "Its runs, timed or not, include those on the perfect crystal, and the semilocal search for the defect's structures."]}}